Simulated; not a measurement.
{"formula": "BaPt2As2", "space_group": "P2_1/m", "property": "electric field gradients and quadrupole couplings", "method": {"name": "r²SCAN", "program": "dft", "known_error": "In our tests on 74 crystals, 83 quadrupole couplings of various elements lay typically 10% from the measured ones, and within 25% four times in five, though small ones can be far off."}, "notes": ["The gradients are for atoms at rest. Vzz is the tensor's principal value of largest size. A coupling is the size of eQVzz/h, for the isotope's tabulated quadrupole moment Q (Stone, IAEA, INDC(NDS)-0833, 2021). A site's number counts its element's sites in the structure's order.", "Spin–orbit coupling is left out, which can move the gradients at and beside Pt. In our tests it moved some heavy elements' by next to nothing, and Bi's in Bi₂Se₃ by over half."], "caution": "Some of these results are doubtful; see the notes after them.", "values": {"sites": {"Ba": {"Vzz_1e21_V_per_m2": -3.07, "asymmetry": 0.2, "isotope": "137Ba", "quadrupole_coupling_size_MHz": 17.5, "highest_NQR_line_MHz": 8.83}, "Pt1": {"Vzz_1e21_V_per_m2": null}, "Pt2": {"Vzz_1e21_V_per_m2": null}, "As1": {"Vzz_1e21_V_per_m2": 3.68, "asymmetry": 0.42, "Vzz_axis": "at 81° to its shortest bond (to Pt)", "isotope": "75As", "quadrupole_coupling_size_MHz": 27.7, "highest_NQR_line_MHz": 14.2}, "As2": {"Vzz_1e21_V_per_m2": -11.0, "asymmetry": 0.22, "Vzz_axis": "along c", "isotope": "75As", "quadrupole_coupling_size_MHz": 82.7, "highest_NQR_line_MHz": 41.7}}}, "structure": {"cell": {"a": 4.633, "b": 4.554, "c": 10.035, "beta": 90.28}, "sites": [["Ba", "2e", 0.2455, 0.25, 0.2481], ["Pt", "2e", 0.2502, 0.25, 0.8901], ["Pt", "2e", 0.6973, 0.25, 0.4948], ["As", "2e", 0.2234, 0.25, 0.6219], ["As", "2e", 0.7505, 0.25, -0.0012]], "relaxed_in": "r²SCAN", "starting_structure": "a calculated one from the Alexandria database"}, "ground_state": {"method": "r²SCAN", "program": "dft", "energy_above_hull_meV_per_atom": 63, "magnetic_order": "none"}, "notes_on_the_results": {"notes": ["In 10²¹ V/m², Vzz comes out as −2.9 (asymmetry 0.40) at Pt1 and −8.67 (asymmetry 0.56) at Pt2. That isn't given as a value, since it's what is left of large parts that cancel, on which our codes have disagreed.", "By Löwdin's projections, As1's p orbital along the axis of Vzz holds 1.17 electrons, and the two across it 1.19 each on average; As2's p orbital along the axis of Vzz holds 1.27 electrons, and the two across it 1.10 each on average. These counts move charge from anions to cations, so they compare only between sites with like neighbours, and to about 0.03 electron. In our tests an imbalance of under 0.2 electron followed the gradient poorly.", "At Ba, a coarser mesh of k-points may change the gradient by up to a quarter, or by 0.04 × 10²¹ V/m² where it is small.", "The remaining notes are on the crystal's structure and ground state.", "Another structure of this formula, one built by analogy with a form of BaPd₂As₂, in space group I4/mmm, lies 8 meV per atom below the crystal."]}, "run_times": {"this_property": ["r²SCAN single point with electric field gradients, 2 runs (10 atoms): 24 s (880 k-points) and 44 s (1,890 k-points) on 16 vCPUs (AMD EPYC).", "r²SCAN single point (10 atoms, 432 k-points): 21 s on 16 vCPUs (AMD EPYC).", "Together these used 24 vCPU-minutes."]}}